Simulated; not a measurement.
{"formula": "TiFeIrAl", "space_group": "F-43m", "property": "self-trapping of a carrier as a small polaron", "of": {"carrier": "electron"}, "method": {"name": "r²SCAN supercell at one k-point, searched from several distortions in PBEsol, with the carrier's self-interaction avoided by taking its energy from an orbital of the distorted, neutral cell and its forces from a run with a twentieth of it", "program": "VASP 6.6.1, with our DFT code for the permittivities", "known_error": "In 34 cases in oxides and halides, of which only three were free holes, it agreed with measurement on whether a carrier traps itself."}, "notes": ["A starting distortion around a single atom was calculated for Fe and Ir, and for no other element. The ions of Fe are kept low-spin, and the method hasn't been tested on them.", "The values leave out spin–orbit coupling.", "The remaining notes are on the crystal's structure and ground state.", "In an intermetallic compound, boride, carbide or silicide of a transition metal, the gap in r²SCAN can be too wide as well as too narrow."], "structure": {"cell": {"a": 5.946}, "sites": [["Ti", "4a", 0, 0, 0], ["Fe", "4c", 0.25, 0.25, 0.25], ["Ir", "4d", 0.75, 0.75, 0.75], ["Al", "4b", 0.5, 0.5, 0.5]], "relaxed_in": "r²SCAN", "starting_structure": "a calculated one from the Open Quantum Materials Database"}, "values": {"trapping_energy_eV": 0.0}, "ground_state": {"method": "r²SCAN", "program": "our DFT code", "energy_above_hull_meV_per_atom": 0, "magnetic_order": "none"}, "notes_on_the_results": {"notes": ["The supercell has 64 atoms, and its images lie 10.3 Å apart. In that cell, at one mean-value k-point, away from Γ, VASP relaxed two starting distortions with PBEsol, in which none bound the electron, and then the likeliest of them with r²SCAN. In r²SCAN, at that k-point, the undistorted cell's lowest empty orbital is 75% on Fe and 25% on Ir, counting only what lies within spheres about the atoms, which would miss much of it if it is s-like.", "No self-trapped electron was found. From the likeliest starting structure it spread too far to count as localised in both functionals, even when the forces that it exerts on the atoms were artificially increased. So the trapping energy is given as 0. A large polaron, wider than the cell, isn't ruled out."]}, "run_times": {"this_property": ["Our DFT code, r²SCAN single point (4 atoms, 6×6×6 k-mesh): 3 s on 4 vCPUs (AMD EPYC).", "Our DFT code, r²SCAN DFPT Γ-point phonons, permittivity and Born charges with their ground state (4 atoms, 9×9×9 k-mesh, 14×14×14 k-mesh for the density and further k-points of its own for the field's response): 46 s on 4 vCPUs (AMD EPYC)."]}}